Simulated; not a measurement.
{"formula": "Ba8Sb5I", "space_group": "I-4", "property": "Bader charges", "method": {"name": "r²SCAN+rVV10, with Bader's analysis of the density", "program": "our DFT code", "known_error": "In our tests on over 100 crystals, our DFT code's and VASP's mean charges of an element differed by 0.01 e in the median, and by about 0.3 e at most, in perchlorates, where our DFT code's match a calculation with all the electrons."}, "notes": ["A Bader charge is not an oxidation state: in a salt it's usually smaller, and in an alloy it also counts how the atoms share the space.", "Our own script averages the atoms' charges, and gives any maximum of the density on a bond between two like atoms of a non-metal or metalloid to those atoms.", "The values leave out spin–orbit coupling.", "The remaining notes are on the crystal's structure and ground state.", "The gap in r²SCAN+rVV10 is typically 20 to 30% too narrow, by our tests.", "With spin–orbit coupling a gap in r²SCAN+rVV10 is usually too narrow, so it needn't be nearer the real one than the gap without."], "values": {"mean_charges_e": {"Ba": 1.27, "Sb": -1.86, "I": -0.87}, "mean_basin_volumes_Å3": {"Ba": 30.8, "Sb": 55.6, "I": 51.1}}, "structure": {"cell": {"a": 10.489, "c": 10.463}, "sites": [["Ba", "8g", 0.0726, 0.3154, 0.9358], ["Ba", "8g", 0.0773, 0.1664, 0.3037], ["Sb", "2a", 0, 0, 0], ["Sb", "8g", 0.1306, 0.2478, 0.6208], ["I", "2c", 0, 0.5, 0.25]], "relaxed_in": "r²SCAN+rVV10", "starting_structure": "a calculated one from the Alexandria database"}, "ground_state": {"method": "r²SCAN+rVV10", "program": "our DFT code", "energy_above_hull_meV_per_atom": 0, "magnetic_order": "none"}, "run_times": {"this_property": ["Our DFT code, r²SCAN+rVV10 single point with Bader charges (14 atoms, 4×4×4 k-mesh): 84 s on 4 vCPUs (Intel Xeon)."]}}